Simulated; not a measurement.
{"material": "amorphous Zr₀.₇La₀.₃O₁.₁₃N₀.₄₈ on 4H-SiC", "family": "amorphous insulators on GaN and silicon carbide", "design": {"channel": "4H-SiC", "host": "Zr", "guest": "La", "share": 0.3, "nitrogen": 0.3}, "what": "one cell of amorphous Zr₀.₇La₀.₃O₁.₁₃N₀.₄₈", "formula": "La11Zr26N17O43", "method": "Quenched from the melt with the learned potential PET-MAD, which also gave the vibrations, and relaxed with its cell in r²SCAN (our DFT code). The gap with vibrations is from one snapshot, so its difference from the gap at rest is noisy. A gap is at Γ. It passes over one filled level for every 20 anions, and up to as many empty ones that are spread over fewer than ten atoms. The optical permittivity is from r²SCAN in VASP.", "check_against_measurements": {"summary": "Barriers for holes were compared with 18 photoemission values from three groups, mostly of simple oxides on GaN. A change of insulator within one group's values was 0.63 eV off, against 1.03 eV for predicting no change, but among the metal oxides alone it was hardly better than predicting no change. Barriers for electrons failed the same check (1.6 eV off, no better than no change), and oxynitrides, the interface's own dipole and the other properties are unchecked.", "properties": {"barrier for holes": {"bar": "missed, with an error in a change of 0.63 eV, where 0.5 was allowed and predicting no change gives 1.03", "least_change_taken_as_resolved": "0.65 eV"}}, "failed": {"barrier for electrons": "an error in a change of 1.63 eV, against a bar of 0.50 and 1.60 for predicting no change"}}, "known_limit": "Against 12 measured cases on GaN and SiC, ten of this method's conduction edges were within about 0.8 eV, as often high as low. MgO's was about 3 eV too low, and that of an oxide of Al and Ti 1.5 eV too high. So a change in the barrier for electrons between insulators was no better than predicting none.", "caveats": ["By our own rule, a cell is partly crystallised if its cations' strongest Bragg peak is over half a perfect crystal's. Glassy ones have 0.15 to 0.4 of it, and some lie between.", "The hybrid's gaps of these glasses can miss those of real films by about 2 eV either way. Silica's is 9.9 eV against a measured 8.9 (Afanas'ev and Stesmans, 2000), and MgO's barriers on GaN are 2.3 eV for holes and 0.1 for electrons, against a measured 1.2 and 2.8 (Supardan and colleagues, 2019)."], "quench_ps": 14.1, "partly_crystallised": false, "density_g_cm3": 5.493, "optical_permittivity_zz": 5.14, "gap_ev": {"r2scan": 3.26, "hse06": 4.065, "dielectric_dependent_pbe0": 4.376, "dielectric_dependent_pbe0_with_vibrations": 4.132}, "cations": {"La": {"anions_around": 7.182, "median_bond_angstrom": 2.562}, "Zr": {"anions_around": 5.654, "median_bond_angstrom": 2.122}}, "largest_force_left_ev_angstrom": 0.027, "structure_from_learned_potential": {"lattice_angstrom": [[11.362, 0.0, 0.0], [0.0, 11.362, 0.0], [0.0, 0.0, 11.362]], "sites_fractional": [["O", 0.7211, 0.7525, 0.473], ["Zr", 0.5059, 0.3479, 0.7044], ["N", 0.5457, 0.6032, 0.9393], ["O", 0.0581, 0.0477, 0.7393], ["Zr", 0.8924, 0.4413, 0.8771], ["Zr", 0.8868, 0.5871, 0.4399], ["N", 0.0265, 0.0915, 0.3963], ["Zr", 0.4802, 0.4394, 0.0057], ["O", 0.7512, 0.4974, 0.524], ["O", 0.0547, 0.5453, 0.4569], ["La", 0.4737, 0.0942, 0.5086], ["O", 0.2915, 0.512, 0.3438], ["O", 0.1071, 0.1474, 0.1207], ["O", 0.5669, 0.5266, 0.6955], ["N", 0.8226, 0.1762, 0.1516], ["La", 0.5773, 0.9766, 0.8729], ["La", 0.1364, 0.6787, 0.2845], ["Zr", 0.2312, 0.4315, 0.8286], ["N", 0.2791, 0.5945, 0.9221], ["Zr", 0.1968, 0.0996, 0.304], ["O", 0.7009, 0.8688, 0.9983], ["O", 0.3637, 0.2029, 0.3676], ["Zr", 0.7472, 0.5864, 0.69], ["La", 0.9818, 0.3225, 0.1856], ["N", 0.0613, 0.497, 0.8509], ["O", 0.2334, 0.4679, 0.6618], ["O", 0.9006, 0.6531, 0.613], ["O", 0.6285, 0.2589, 0.3558], ["N", 0.1228, 0.4972, 0.1266], ["Zr", 0.6162, 0.4069, 0.4526], ["Zr", 0.4862, 0.6785, 0.7637], ["N", 0.6073, 0.358, 0.1001], ["La", 0.7936, 0.135, 0.3739], ["N", 0.3222, 0.7275, 0.6748], ["N", 0.4295, 0.8189, 0.8865], ["N", 0.8409, 0.4115, 0.0499], ["O", 0.8546, 0.2456, 0.8699], ["O", 0.9272, 0.9724, 0.9793], ["O", 0.1683, 0.295, 0.2925], ["Zr", 0.249, 0.1592, 0.0248], ["Zr", 0.4421, 0.607, 0.2941], ["La", 0.1104, 0.9166, 0.0698], ["La", 0.2589, 0.3559, 0.4874], ["N", 0.301, 0.9744, 0.6642], ["O", 0.3528, 0.3007, 0.0778], ["N", 0.8254, 0.6131, 0.8586], ["Zr", 0.703, 0.6925, 0.9566], ["O", 0.503, 0.8805, 0.5534], ["Zr", 0.8002, 0.0069, 0.0925], ["Zr", 0.6744, 0.8754, 0.5835], ["N", 0.3248, 0.0537, 0.1556], ["O", 0.6735, 0.0246, 0.4867], ["O", 0.4103, 0.3919, 0.8487], ["O", 0.4965, 0.7522, 0.1891], ["O", 0.103, 0.7874, 0.8406], ["O", 0.8634, 0.2083, 0.5739], ["O", 0.9316, 0.7303, 0.3433], ["Zr", 0.3104, 0.8409, 0.5313], ["La", 0.1074, 0.6353, 0.6459], ["O", 0.2071, 0.2551, 0.8685], ["N", 0.65, 0.7609, 0.7436], ["O", 0.0422, 0.7331, 0.0993], ["La", 0.5034, 0.177, 0.2031], ["O", 0.1532, 0.2091, 0.5953], ["O", 0.279, 0.7918, 0.1218], ["Zr", 0.2718, 0.8547, 0.8021], ["O", 0.3828, 0.2192, 0.6688], ["La", 0.6867, 0.7954, 0.2787], ["Zr", 0.2311, 0.1254, 0.7344], ["O", 0.3476, 0.7498, 0.3688], ["O", 0.8338, 0.9461, 0.2614], ["O", 0.6429, 0.0915, 0.0275], ["O", 0.2484, 0.0241, 0.9025], ["O", 0.7314, 0.0282, 0.7403], ["Zr", 0.7246, 0.4836, 0.1817], ["N", 0.6015, 0.5374, 0.3239], ["Zr", 0.0047, 0.1101, 0.5741], ["N", 0.4, 0.5353, 0.1362], ["Zr", 0.3792, 0.8971, 0.247], ["O", 0.7369, 0.6514, 0.1293], ["O", 0.3201, 0.9836, 0.4021], ["O", 0.8529, 0.455, 0.3037], ["O", 0.6147, 0.2582, 0.8341], ["Zr", 0.3962, 0.6967, 0.0255], ["Zr", 0.2616, 0.4184, 0.1914], ["Zr", 0.7569, 0.2195, 0.7214], ["Zr", 0.7337, 0.2583, 0.0098], ["O", 0.6282, 0.2668, 0.5997], ["La", 0.926, 0.9037, 0.7838], ["O", 0.4578, 0.4053, 0.5264], ["O", 0.7909, 0.4131, 0.7324], ["O", 0.1319, 0.8011, 0.4983], ["O", 0.9202, 0.9429, 0.566], ["Zr", 0.1079, 0.6173, 0.9816], ["O", 0.5403, 0.9763, 0.2688], ["Zr", 0.998, 0.9011, 0.391], ["N", 0.1301, 0.9148, 0.274]]}, "structure_after_r2scan": {"lattice_angstrom": [[11.573, -0.214, -0.03], [-0.214, 10.914, 0.137], [-0.03, 0.137, 11.557]], "sites_fractional": [["O", 0.7011, 0.735, 0.5215], ["Zr", 0.5026, 0.3322, 0.7073], ["N", 0.5462, 0.6115, 0.944], ["O", 0.0425, 0.0821, 0.7506], ["Zr", 0.888, 0.4625, 0.866], ["Zr", 0.8966, 0.561, 0.4366], ["N", 0.0165, 0.0785, 0.3973], ["Zr", 0.4822, 0.4416, 0.0049], ["O", 0.7521, 0.4837, 0.5124], ["O", 0.0629, 0.5244, 0.459], ["La", 0.4655, 0.1245, 0.4808], ["O", 0.2955, 0.5117, 0.3368], ["O", 0.123, 0.1525, 0.1335], ["O", 0.5675, 0.5215, 0.6722], ["N", 0.8234, 0.1821, 0.1388], ["La", 0.5701, 0.9997, 0.8594], ["La", 0.1495, 0.6681, 0.293], ["Zr", 0.2318, 0.4379, 0.8327], ["N", 0.2831, 0.617, 0.922], ["Zr", 0.1823, 0.1045, 0.3087], ["O", 0.7328, 0.8925, 0.9424], ["O", 0.3449, 0.2341, 0.3198], ["Zr", 0.7383, 0.6054, 0.6651], ["La", 0.9867, 0.3333, 0.1706], ["N", 0.0629, 0.5021, 0.856], ["O", 0.213, 0.4627, 0.6676], ["O", 0.9066, 0.6351, 0.5998], ["O", 0.617, 0.2511, 0.3614], ["N", 0.1462, 0.4707, 0.1157], ["Zr", 0.6063, 0.4064, 0.4518], ["Zr", 0.4808, 0.6514, 0.7719], ["N", 0.6128, 0.3658, 0.0939], ["La", 0.8004, 0.1333, 0.358], ["N", 0.3308, 0.7143, 0.6814], ["N", 0.4318, 0.8351, 0.896], ["N", 0.838, 0.4334, 0.0368], ["O", 0.8468, 0.2543, 0.8651], ["O", 0.9469, 0.9798, 0.9933], ["O", 0.1386, 0.3035, 0.3115], ["Zr", 0.2525, 0.1502, 0.0216], ["Zr", 0.4468, 0.6125, 0.2891], ["La", 0.113, 0.9049, 0.0816], ["La", 0.234, 0.3741, 0.4872], ["N", 0.2541, 0.9482, 0.6749], ["O", 0.3628, 0.2945, 0.0652], ["N", 0.8271, 0.639, 0.8355], ["Zr", 0.7058, 0.7081, 0.9367], ["O", 0.4929, 0.9252, 0.5744], ["Zr", 0.8018, 0.0062, 0.079], ["Zr", 0.6579, 0.8892, 0.603], ["N", 0.3317, 0.0407, 0.1423], ["O", 0.711, 0.9769, 0.454], ["O", 0.4157, 0.43, 0.8302], ["O", 0.5003, 0.7692, 0.1967], ["O", 0.0984, 0.7861, 0.87], ["O", 0.8673, 0.2087, 0.5681], ["O", 0.9172, 0.7286, 0.3605], ["Zr", 0.317, 0.8405, 0.5478], ["La", 0.0946, 0.634, 0.6519], ["O", 0.2201, 0.2567, 0.8676], ["N", 0.6333, 0.7571, 0.7481], ["O", 0.0457, 0.7102, 0.1192], ["La", 0.5078, 0.1739, 0.1864], ["O", 0.1691, 0.1898, 0.5784], ["O", 0.2799, 0.769, 0.1415], ["Zr", 0.2711, 0.8301, 0.8167], ["O", 0.3938, 0.185, 0.694], ["La", 0.6874, 0.8005, 0.32], ["Zr", 0.224, 0.1145, 0.7383], ["O", 0.3595, 0.7492, 0.3852], ["O", 0.8119, 0.9437, 0.2392], ["O", 0.6372, 0.0904, 0.029], ["O", 0.2385, 0.0129, 0.9038], ["O", 0.7235, 0.0309, 0.7159], ["Zr", 0.7281, 0.5011, 0.1705], ["N", 0.6041, 0.5452, 0.3231], ["Zr", 0.0063, 0.1081, 0.5759], ["N", 0.4068, 0.5284, 0.1369], ["Zr", 0.3705, 0.901, 0.261], ["O", 0.7318, 0.6745, 0.1169], ["O", 0.3102, 0.0005, 0.4111], ["O", 0.8552, 0.4537, 0.2889], ["O", 0.611, 0.2494, 0.8296], ["Zr", 0.4069, 0.71, 0.032], ["Zr", 0.2759, 0.3915, 0.2013], ["Zr", 0.7627, 0.2334, 0.7085], ["Zr", 0.7347, 0.2673, 0.0042], ["O", 0.6274, 0.2646, 0.5988], ["La", 0.9313, 0.9078, 0.8055], ["O", 0.4461, 0.3672, 0.5238], ["O", 0.7885, 0.4241, 0.7231], ["O", 0.1431, 0.7803, 0.4967], ["O", 0.959, 0.9253, 0.5878], ["Zr", 0.1174, 0.6127, 0.9925], ["O", 0.5205, 0.9955, 0.3009], ["Zr", 0.0147, 0.8831, 0.4154], ["N", 0.1375, 0.9082, 0.2846]]}, "run_times": ["r²SCAN and HSE06 on the channel's crystal in our DFT code (8 atoms): 8 s on 16 vCPUs (Intel Xeon).", "melt, quench and vibrations of the glass with PET-MAD, 6 runs (97 atoms): 1,765 to 2,330 s each on 4 vCPUs (AMD EPYC).", "r²SCAN relaxation of the glass in our DFT code, 6 runs (97 atoms): 179 to 598 s each on 16 vCPUs (AMD EPYC).", "levels of the glass in our DFT code, once with HSE06 and twice with dielectric-dependent PBE0, 6 runs (97 atoms): 242 to 508 s each on 16 vCPUs (AMD EPYC, Intel Xeon).", "melt and quench of the insulator on the channel with PET-MAD, 10 runs (275 atoms): 954 to 1,276 s each on 16 vCPUs (AMD EPYC).", "r²SCAN relaxation of the stack in our DFT code, 10 runs (371 atoms): 289 to 751 s each on 16 vCPUs (Intel Xeon)."]}